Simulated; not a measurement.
{"formula": "Tb3Fe5O12", "space_group": "Ia-3d", "property": "relaxed structure and ground state", "method": {"name": "r²SCAN+D3", "program": "our DFT code", "in_general": "The crystal is relaxed with density functional theory in our DFT code, a plane-wave PAW code, using r²SCAN+D3, with spin. That is r²SCAN, a meta-GGA functional, with the D3(BJ) correction for dispersion forces. DFT starts from a learned potential's guess (PET-MAD or PET-OMat) where that lies near the starting structure, and from the starting structure too where the guess goes far. A few collinear magnetic orders are tried wherever a moment survives, and the relaxation keeps the starting symmetry unless such an order lowers it. All this is at 0 K, for perfectly ordered crystals, without zero-point energy, spin–orbit coupling or a Hubbard U. D3 adds an attraction between pairs of atoms, whose strength goes by their elements and their numbers of neighbours. It is used with Becke–Johnson damping and without its three-body term. D4 has one, but its pair terms differ too, since they depend on charges and have other fitted numbers. In the binding between layers, chains or molecules, that difference outweighed the triples in about half of 38 crystals that we compared. For some elements the pairs' strength can change abruptly with the number of neighbours, which put steps of up to 75 meV per atom in the energies of their measured crystals as we scaled the cells. Such steps turned up with Cr, Mn, Fe, Co, Ni, Ge, Mo, Tc, Ru, Pd, In, Sn, W, Re, Tl and Pb, though seldom with some of them.", "caveats": ["Holding 4f in the core leaves false steps in formation energy. Beyond La's own error against measurement, our sesquioxides in plain r²SCAN are bound too weakly by 0.4 eV for each Pr, 0.25 for Nd and 0.1 for Sm, and too strongly by up to 0.1 for Tb to Er and 0.2 for Tm.", "The steps are smaller in alloys. The energy above competing phases mostly cancels these steps. A frozen 4f shell overstates the lanthanides' contraction. In our r²SCAN tests against measured cells, insulators' volumes were typically 2% too large with Pr or Nd and 1 to 2% too small with Dy to Tm, against 0.5% too large with Y, La or Lu.", "Our PAW files hold the 4f electrons of Tb in the core, as those of a trivalent ion, so its 4f moments and levels are left out unless a method treats that shell by name."]}, "notes": ["Tb is calculated as trivalent, with its 4f electrons held in the core, so their moment and levels are left out. Its PAW file is pslibrary's, regenerated by Quantum ESPRESSO 7.5's atomic code with an added f projector that was set by agreement with VASP.", "Holding 4f in the core leaves false steps in formation energy. Beyond La's own error against measurement, our sesquioxides in plain r²SCAN are bound too weakly by 0.4 eV for each Pr, 0.25 for Nd and 0.1 for Sm, and too strongly by up to 0.1 for Tb to Er and 0.2 for Tm. Gd's and Lu's, with 4f in the valence, are 0.15 and 0.2 too weak on that scale. The steps are smaller in alloys. The energy above competing phases mostly cancels these steps. A frozen 4f shell overstates the lanthanides' contraction. In our r²SCAN tests against measured cells, insulators' volumes were typically 2% too large with Pr or Nd and 1 to 2% too small with Dy to Tm, against 0.5% too large with Y, La or Lu.", "The dispersion term of r²SCAN+D3 can change abruptly with an atom's number of neighbours. As we scaled measured crystals' cells, this put steps of up to 43 meV per atom in the energies of some with Fe. We didn't check this crystal or its elements' references for such a step. One could make its cell and energy wrong."], "structure": {"cell": {"a": 12.345}, "sites": [["Tb", "24c", 0.125, 0, 0.25], ["Fe", "16a", 0, 0, 0], ["Fe", "24d", 0.375, 0, 0.25], ["O", "96h", 0.0277, 0.0566, 0.6502]], "relaxed_in": "r²SCAN+D3", "starting_structure": "a measured one from the Crystallography Open Database", "before_relaxation": {"space_group": "Ia-3d", "cell": {"a": 12.435}, "sites": [["Tb", "24c", 0.125, 0, 0.25], ["Fe", "16a", 0, 0, 0], ["Fe", "24d", 0.375, 0, 0.25], ["O", "96h", 0.0271, 0.0562, 0.6495]]}}, "values": {"volume_Å3_per_atom": 11.76, "density_g_per_cm3": 6.69, "band_gap_eV": 1.47, "least_direct_gap_eV": 1.6, "magnetic_order_without_4f_moments": "ferrimagnetic", "net_spin_moment_without_4f_moments_μB_per_formula_unit": 5.0, "largest_atomic_spin_moment_without_4f_moments_μB": 3.82}, "measured": ["Measured at an unlisted temperature: a = 12.435 Å (Izvestiya Akademii Nauk SSSR, Neorganicheskie Materialy 9, 809, 1973; COD 1525935). The relaxed volume is 2.2% smaller. In the measured cell, the relaxed fractional coordinates put every atom within 0.02 Å of its measured place."], "notes_on_the_results": {"notes": ["Relaxed Tb₃Fe₅O₁₂: space group Ia-3d, 80 atoms in the primitive cell, 11.76 Å³ per atom, 6.69 g/cm³", "Neighbours: Tb has 8 O (4 at 2.36 and 4 at 2.43 Å). Fe1 has 6 O at 2.01 Å [FeO₆ octahedron, angles 84 to 96°]. Fe2 has 4 O at 1.86 Å [FeO₄ tetrahedron, angles 99 to 115°]. O has 2 Fe at 1.86 and 2.01 Å (126° apart) and 2 Tb at 2.36 and 2.43 Å. The shortest Tb–Fe distance is 3.09 Å, Fe–Fe 3.45 Å and Tb–Tb 3.78 Å.", "Formation energy: −2.584 eV per atom, from hcp Tb (space group P6_3/mmc), ferromagnetic bcc Fe (space group Im-3m) and O₂ molecules.", "Magnetism: ferrimagnetic, with a net moment of 5.00 μB per formula unit (μ₀M = 0.248 T). Spins are opposed in all of the Fe1–Fe2 pairs at 3.45 Å and in none of the Fe2–Fe2 pairs at 3.78 Å. The moments within atomic spheres, whose radii are about 0.4 of each atom's shortest bond and so grow with it, are Fe1 −3.82, Fe2 3.56, O 0.08 μB. Tb's 4f moment is left out, since its 4f electrons are held in the core.", "This is the lowest state found from 79 collinear starts. On the structure relaxed from parallel spins, rougher runs with fewer k-points give the states these energies in meV per Fe, by the share of pairs that are opposed: this order (all of Fe1–Fe2 at 3.47 Å, none of Fe2–Fe2 at 3.80 Å and none of Fe1–Fe1 at 5.37 Å), −272; 5/6 of Fe1–Fe2 at 3.47 Å, 1/4 of Fe2–Fe2 at 3.80 Å and 1/4 of Fe1–Fe1 at 5.37 Å, −237; 3/4 of Fe1–Fe2 at 3.47 Å, half of Fe2–Fe2 at 3.80 Å and 5/8 of Fe1–Fe1 at 5.37 Å, −222; parallel, 0. With each relaxed and with the full k-points, this state lies 285 meV per Fe below parallel spins. The list leaves out further states, from −220 up.", "Band gap (r²SCAN+D3): 1.47 eV, from the top of the valence bands at Γ in the majority spin to the bottom of the conduction bands at Γ in the other. The least direct gap within one spin is 1.60 eV, at Γ."]}, "run_times": {"this_calculation": ["The learned potential PET-OMat, first guess at the structure, which DFT may not use (80 atoms): 15 s on 4 vCPUs (AMD EPYC).", "Our DFT code, r²SCAN+D3 single point, 83 runs: from 15 s (80 atoms, 3×3×3 k-mesh, light settings) to 5.6 min (80 atoms, 3×3×3 k-mesh, spin-polarised, light settings) on 16 vCPUs, summing to 90 min.", "Our DFT code, r²SCAN+D3 relaxation, 2 runs (80 atoms, 3×3×3 k-mesh, spin-polarised): 30 s (4 steps) and 42 s (5 steps) on 16 vCPUs.", "Our DFT code, r²SCAN+D3 single point with band energies, 3 runs (80 atoms, 4×4×4 k-mesh, spin-polarised): from 35 s (bands at 2 k-points) to 60 s (bands at 8 k-points) on 16 vCPUs (AMD EPYC), summing to 2.4 min.", "s-dftd3, D3 dispersion energies at several volumes (80 atoms): 2 s on 4 vCPUs (AMD EPYC).", "Together these used 25 vCPU-hours."]}}